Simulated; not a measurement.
{"series": "One layer on GaSe-type Ga₂SeTe (Se–Ga–Ga–Te from the bottom), parallel, on a common lattice", "what_changes": "the upper layer", "about": "These values are gathered from the members' own records, and the series may have further members that aren't given here. A pair of members is compared in the methods that have both. The methods disagree on it if two put it in opposite orders, each by more than any stated margin, and it's otherwise too close to tell if one is within that margin. Signs are counted likewise. A percentage is null where the mean size is within the margin. Agreement between methods doesn't show that they're right.", "quantities": [{"quantity": "the size of the change in the potential's step between the two hollow stackings, in mV", "methods_and_checks": ["Plane-wave PAW DFT in VASP, for free-standing layers with static nuclei, each in its method's own structure. Any values in HSE06 or the RPA are instead single points on the r²SCAN+rVV10 structures. Each layer's type of structure is assumed, and it may never have been made in that form. r²SCAN+rVV10's steps are 10% off measured ones in bilayers and 20% in thicker stacks, for BN and dichalcogenides. It puts MoS₂'s above those of WS₂, MoSe₂ and WSe₂, where the one study of all four puts it lowest. Barriers, binding energies and gaps weren't checked against measurements, and the one wall's width that was is 51% too large. "], "members": [{"member": "GaSe-type Ga₂SeTe (Se–Ga–Ga–Te from the bottom)", "r²SCAN+rVV10": 46.3, "LDA": 75.9, "HSE06-D3(BJ)": 41.9}, {"member": "GaSe-type Ga₂SeTe (Te–Ga–Ga–Se from the bottom)", "r²SCAN+rVV10": 56.5, "LDA": 84.0, "HSE06-D3(BJ)": 57.0}], "agreement": {"margin": 1.0, "all methods": {"on_each_member's_sign": {"agree": 2, "disagree": 0}, "on_each_pair's_order": {"agree": 1, "disagree": 0}}, "LDA against r²SCAN+rVV10": {"on_each_member's_sign": {"agree": 2, "disagree": 0}, "on_each_pair's_order": {"agree": 1, "disagree": 0}, "mean_difference": 28.6, "mean_absolute_difference_as_percent_of_the_mean_size": 55.5, "mean_absolute_difference_in_changes_between_members_as_percent_of_their_mean_size": 20.6}, "HSE06-D3(BJ) against r²SCAN+rVV10": {"on_each_member's_sign": {"agree": 2, "disagree": 0}, "on_each_pair's_order": {"agree": 1, "disagree": 0}, "mean_difference": -1.95, "mean_absolute_difference_as_percent_of_the_mean_size": 4.8, "mean_absolute_difference_in_changes_between_members_as_percent_of_their_mean_size": 48.0}}}, {"quantity": "the barrier to sliding out of the lower hollow, in meV per cell"}, {"quantity": "the binding energy, in meV/Å²"}, {"quantity": "the spacing in the lower hollow, in Å", "methods_and_checks": ["Plane-wave PAW DFT in VASP, for free-standing layers with static nuclei, each in its method's own structure. Any values in HSE06 or the RPA are instead single points on the r²SCAN+rVV10 structures. Each layer's type of structure is assumed, and it may never have been made in that form. r²SCAN+rVV10's steps are 10% off measured ones in bilayers and 20% in thicker stacks, for BN and dichalcogenides. It puts MoS₂'s above those of WS₂, MoSe₂ and WSe₂, where the one study of all four puts it lowest. Barriers, binding energies and gaps weren't checked against measurements, and the one wall's width that was is 51% too large. "], "members": [{"member": "GaSe-type Ga₂SeTe (Se–Ga–Ga–Te from the bottom)", "r²SCAN+rVV10": 3.4, "LDA": 3.15}, {"member": "GaSe-type Ga₂SeTe (Te–Ga–Ga–Se from the bottom)", "r²SCAN+rVV10": 3.6, "LDA": 3.339}], "agreement": {"margin": 0.005, "all methods": {"on_each_member's_sign": {"agree": 2, "disagree": 0}, "on_each_pair's_order": {"agree": 1, "disagree": 0}}, "LDA against r²SCAN+rVV10": {"on_each_member's_sign": {"agree": 2, "disagree": 0}, "on_each_pair's_order": {"agree": 1, "disagree": 0}, "mean_difference": -0.256, "mean_absolute_difference_as_percent_of_the_mean_size": 7.3, "mean_absolute_difference_in_changes_between_members_as_percent_of_their_mean_size": 5.5}}}, {"quantity": "the gap in the hollow that is lower in r²SCAN+rVV10, in eV", "methods_and_checks": ["Plane-wave PAW DFT in VASP, for free-standing layers with static nuclei, each in its method's own structure. Any values in HSE06 or the RPA are instead single points on the r²SCAN+rVV10 structures. Each layer's type of structure is assumed, and it may never have been made in that form. r²SCAN+rVV10's steps are 10% off measured ones in bilayers and 20% in thicker stacks, for BN and dichalcogenides. It puts MoS₂'s above those of WS₂, MoSe₂ and WSe₂, where the one study of all four puts it lowest. Barriers, binding energies and gaps weren't checked against measurements, and the one wall's width that was is 51% too large. "], "members": [{"member": "GaSe-type Ga₂SeTe (Se–Ga–Ga–Te from the bottom)", "r²SCAN+rVV10": 1.369, "LDA": 0.949, "HSE06": 1.732}, {"member": "GaSe-type Ga₂SeTe (Te–Ga–Ga–Se from the bottom)", "r²SCAN+rVV10": 1.519, "LDA": 1.023, "HSE06": 1.878}], "agreement": {"margin": 0.02, "all methods": {"on_each_member's_sign": {"agree": 2, "disagree": 0}, "on_each_pair's_order": {"agree": 1, "disagree": 0}}, "LDA against r²SCAN+rVV10": {"on_each_member's_sign": {"agree": 2, "disagree": 0}, "on_each_pair's_order": {"agree": 1, "disagree": 0}, "mean_difference": -0.458, "mean_absolute_difference_as_percent_of_the_mean_size": 31.7, "mean_absolute_difference_in_changes_between_members_as_percent_of_their_mean_size": 50.7}, "HSE06 against r²SCAN+rVV10": {"on_each_member's_sign": {"agree": 2, "disagree": 0}, "on_each_pair's_order": {"agree": 1, "disagree": 0}, "mean_difference": 0.361, "mean_absolute_difference_as_percent_of_the_mean_size": 25.0, "mean_absolute_difference_in_changes_between_members_as_percent_of_their_mean_size": 2.7}}}]}